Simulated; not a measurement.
{"formula": "Sr6Bi2AsS", "space_group": "P2_1/c", "property": "orbital make-up of the electronic states", "method": {"name": "r²SCAN+rVV10, with Löwdin's projections of the states", "program": "our DFT code", "known_error": "In our tests on 61 crystals, our DFT code and VASP agreed within 0.05 eV on a centre and 1 point on a share nine times in ten, but another choice of orbitals often changes a share by 10 to 60% of itself, and typically moves a centre by 0.1 eV, or by 0.3 for an early metal's d and 0.7 for a metal's p."}, "notes": ["Our DFT code projects the states on free atoms' orbitals, made orthogonal by Löwdin's method, and our own script averages over energy, so counts and shares are approximate.", "A shell's centre is the mean energy of the middle 80% of its filled states, over all its element's atoms, and its marks are the means around their 10% and 90% points. Its count includes its share of the bonds, so a formally empty shell has one too.", "Energies are from the Fermi level, and states are counted down to −17 eV. A shell may have gaps between its marks, so its centre is a mean and needn't be a level. Weight in a distant band can pull a mark far out, and the centre too.", "Densities of states are of both spins, and are converged to about 5%, except beside narrow peaks and in dips. Those at the Fermi level are averaged over about 0.1 eV, so beside a steep edge they take in its tail.", "The rest of the states lies in shells that aren't named, such as most elements' outer s, or in no orbital, as between the atoms. Most metals' empty p shells aren't projected on, so their neighbours' counts and shares take in part of that weight.", "The empty d shell of Sr is projected on for the shares, and not for the counts.", "The d shell of Sr is wide enough to take in part of the neighbours' states, so its weight at the Fermi level can be too high.", "These states are calculated without spin–orbit coupling, which would split Bi 6p."], "caution": "The crystal's structure or ground state is in some doubt; see the notes after the results.", "values": {"filled_shells": {"Bi 6s": {"electrons_per_atom": 1.8, "centre_eV": -10.8, "lower_mark_eV": -10.9, "upper_mark_eV": -10.6}, "Bi 6p": {"electrons_per_atom": 4.9, "centre_eV": -2.22, "lower_mark_eV": -3.0, "upper_mark_eV": -1.6}, "As 4s": {"electrons_per_atom": 1.8, "centre_eV": -10.36, "lower_mark_eV": -10.4, "upper_mark_eV": -9.9}, "As 4p": {"electrons_per_atom": 5.0, "centre_eV": -2.26, "lower_mark_eV": -3.0, "upper_mark_eV": -1.5}, "S 3p": {"electrons_per_atom": 5.4, "centre_eV": -4.34, "lower_mark_eV": -4.5, "upper_mark_eV": -3.3}}, "states_at_the_fermi_level_per_eV_per_atom": 0.28, "mean_states_per_eV_per_atom_in_ranges_from_the_fermi_level": {"−1.5 to 0 eV": 0.12, "−0.3 to 0 eV": 0.31, "0 to 0.3 eV": 0.26, "0 to 1.5 eV": 0.7}, "shares_at_the_fermi_level_percent": {"Sr 4d": 70, "Bi 6p": 7, "As 4p": 1, "Bi 6s": 1, "S 3p": 1, "the rest": 20}, "states_at_the_fermi_level_per_eV_per_atom_of_its_element": {"Sr 4d": 0.33, "Bi 6s": 0.014, "Bi 6p": 0.095, "As 4s": 0.007, "As 4p": 0.037, "S 3p": 0.017}}, "structure": {"cell": {"a": 7.609, "b": 8.625, "c": 13.474, "beta": 124.27}, "sites": [["Sr", "4e", 0.1275, 0.0444, 0.2518], ["Sr", "4e", 0.239, 0.6911, 0.0591], ["Sr", "4e", 0.3847, 0.1898, 0.0612], ["Bi", "4e", 0.2898, 0.0939, 0.7479], ["As", "2a", 0, 0, 0], ["S", "2d", 0.5, 0, 0.5]], "relaxed_in": "r²SCAN+rVV10", "starting_structure": "a calculated one from the Alexandria database"}, "ground_state": {"method": "r²SCAN+rVV10", "program": "our DFT code", "energy_above_hull_meV_per_atom": 102, "magnetic_order": "ferromagnetic", "kind_of_order_is_decided_in_this_method": false}, "notes_on_the_results": {"notes": ["Within 1.5 eV of the Fermi level the density of states, per eV and atom and averaged over about 0.1 eV, is highest (0.99) at +1.35 eV. Unaveraged, it is under 0.002, as in a gap or a very light band, from about −1.37 to −0.72 eV.", "The remaining notes are on the crystal's structure and ground state.", "DFT often gives a metal weak moments that the real one lacks, so this one's may not be real."]}, "run_times": {"this_property": ["Our DFT code, r²SCAN+rVV10 single point with density of states, 2 runs (20 atoms, 80 k-points, 432-point k-mesh for the density of states, spin-polarised): 5.0 to 9.5 min each on 16 vCPUs.", "Of these, the runs added for the analysis of the shells (methods run: r²SCAN+rVV10) used 2.5 vCPU-hours.", "Of these, the runs added for the analysis of the Fermi level (methods run: r²SCAN+rVV10) used 79 vCPU-minutes.", "A calculation may also rest on runs that weren't added for it."]}}